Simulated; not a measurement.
{"formula": "Ca2N", "space_group": "R-3m", "property": "the elastic constants, and the bulk, shear and Young's moduli", "method": {"name": "small strains, starting from the crystal as relaxed in BEEF-vdW", "program": "VASP 6.6.1", "run_in": "BEEF-vdW", "as_run": ["VASP strained the relaxed crystal, in BEEF-vdW."], "by_quantity": ["bulk modulus: BEEF-vdW, Hill's mean"], "in_general": "The cell is strained slightly along each independent direction, its atoms are relaxed, and the elastic constants are read from the stresses, in the ground state's own method and magnetic order. The moduli are Hill's means for a dense polycrystal at 0 K. They say how a perfect crystal gives at first, and nothing of when it yields or breaks. Our DFT code, VASP or ABINIT gives the forces and stresses, and our own scripts fit the constants to them. Outside our DFT code they also relax the atoms, and they correct VASP's stress for its cutoff."}, "notes": ["VASP strained the relaxed crystal, in BEEF-vdW."], "caution": "Some of these results are doubtful; see the notes after them.", "values": {"bulk_modulus_in_GPa": 35, "shear_modulus_in_GPa": 15, "Young's_modulus_in_GPa": 40}, "structure": {"cell": {"a": 3.617, "c": 19.267}, "sites": [["Ca", "6c", 0, 0, 0.2682], ["N", "3a", 0, 0, 0]], "relaxed_in": "BEEF-vdW", "starting_structure": "a measured one from the Crystallography Open Database"}, "notes_on_the_results": {"notes": ["Elastic constants in GPa (atoms relaxed under strains of about 2%, x along a and y in the plane of a and b): C₁₁ = 99.1, C₁₂ = 27.7, C₁₃ = 5.7, C₃₃ = 55.5, C₄₄ = 3.5, C₁₄ = −1.5.", "A polycrystal, by Hill's mean: bulk modulus 34.7 GPa, shear modulus 15.1 GPa, Young's modulus 39.6 GPa, Poisson's ratio 0.31. The crystal is so anisotropic that the mean is only a rough guide, since Reuss's and Voigt's bounds put the shear modulus between 7.4 and 22.9 GPa."]}, "run_times": {"this_calculation": ["The learned potential PET-OMat, finite-difference Hessian to precondition DFT's relaxation, 4 runs (3 atoms): 10 to 11 s each on 4 vCPUs (Intel Xeon), summing to 43 s.", "VASP, BEEF-vdW relaxation in a fixed cell for the elastic constants, 4 runs (3 atoms, 20×20×20 k-mesh): from 15 min (3 steps) to 40 min (4 steps) on 16 vCPUs, summing to 1.9 h.", "Together these used 31 vCPU-hours."]}}